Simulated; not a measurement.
{"formula": "BaSrInNbO6", "space_group": "F-43m", "property": "Seebeck coefficient against doping and temperature", "of": {"carriers": "electrons"}, "method": {"name": "Boltzmann equation at a constant relaxation time, on HSE06's bands with spin–orbit coupling, as our own script fitted them to its levels and r²SCAN's", "program": "The DFT code and BoltzTraP2 26.3.1", "known_error": "In our only tests with gaps over 1 eV in r²SCAN, on three oxides and TiCoSb, whose gaps reach 2.2 eV, it fell short of all 14 measured coefficients, typically by a third."}, "notes": ["BoltzTraP2 interpolated the bands from 68 k-points that symmetry leaves distinct, and misses further points near the edges by about 1 meV.", "Each mass is that of one parabolic band with as many electrons and the same conductivity or Seebeck coefficient.", "While one sign of carrier conducts, the coefficient depends on how the relaxation time changes with energy, and not on its length. The second set of values has scattering in proportion to the density of states, which in doped crystals missed measurements by more, nearly always falling short, and sometimes had the wrong sign.", "Doping only moves the Fermi level in the static crystal's bands, which is crude at 10²¹ per cm³. Phonon drag and polarons are left out, and whether the crystal can be so doped or so heated isn't calculated.", "The remaining notes are on the crystal's structure and ground state.", "In a wide-gap oxide of Ti, V, Nb, Ta, Mo or W, the gap in r²SCAN is typically 0 to 15% below the measured edge of absorption, by our tests."], "caution": "Some of these results are doubtful; see the notes after them.", "values": {"net_doping_per_cm3": [1e+18, 1e+19, 1e+20, 1e+21], "seebeck_coefficient_microvolt_per_K": {"300 K": [-763, -565, -368, -177], "600 K": [-828, -630, -431, -234], "900 K": [-864, -666, -468, -270]}, "seebeck_coefficient_with_scattering_by_density_of_states_microvolt_per_K": {"300 K": [-715, -517, -321, -143], "600 K": [-798, -599, -401, -207], "900 K": [-848, -650, -452, -257]}, "conductivity_over_relaxation_time_1e18_per_ohm_m_s": {"300 K": [0.01, 0.1, 1.0, 9.8], "600 K": [0.0083, 0.083, 0.83, 8.0], "900 K": [0.0069, 0.069, 0.69, 6.6]}, "fermi_level_above_the_conduction_band_bottom_eV": {"300 K": [-0.17, -0.11, -0.05, 0.02], "600 K": [-0.39, -0.27, -0.15, -0.02], "900 K": [-0.63, -0.45, -0.27, -0.09]}, "conductivity_mass_in_electron_masses": {"300 K": [2.7, 2.7, 2.7, 2.9], "600 K": [3.4, 3.4, 3.4, 3.5], "900 K": [4.1, 4.1, 4.1, 4.3]}, "seebeck_mass_in_electron_masses": {"300 K": [8.1, 8.1, 8.1, 7.8], "600 K": [6.7, 6.7, 6.6, 6.4], "900 K": [5.9, 5.9, 5.9, 5.7]}, "highest_power_factor_over_relaxation_time_1e10_W_per_m_K2_s": {"300 K": 31, "600 K": 44, "900 K": 48}, "doping_at_that_power_factor_per_cm3": {"300 K": 1e+21, "600 K": 1e+21, "900 K": 1e+21}, "seebeck_coefficient_at_that_power_factor_microvolt_per_K": {"300 K": -177, "600 K": -234, "900 K": -270}, "gap_of_these_bands_eV": 5.17}, "structure": {"cell": {"a": 8.243}, "sites": [["Ba", "4a", 0, 0, 0], ["Sr", "4b", 0.5, 0.5, 0.5], ["In", "4c", 0.25, 0.25, 0.25], ["Nb", "4d", 0.75, 0.75, 0.75], ["O", "24g", 0.5096, 0.25, 0.25]], "relaxed_in": "r²SCAN", "starting_structure": "a calculated one from the Materials Project"}, "ground_state": {"method": "r²SCAN", "program": "dft", "energy_above_hull_meV_per_atom": 23, "magnetic_order": "none"}, "notes_on_the_results": {"notes": ["The bands are r²SCAN's, corrected by a fit to HSE06's own levels at 52 k-points. Near the edges the fit misses a point that is left out of it by about 1 meV, on average.", "The bands have a gap of 5.17 eV, against a gap of 4.09 eV in r²SCAN with spin–orbit coupling.", "Within 0.3 eV of their bottom, the conduction bands have minima at X (3 valleys), at Γ (one valley, 0.04 eV higher) and at Γ (one valley, 0.13 eV higher). Valleys with a barrier of under 15 meV between them count as one.", "The highest power factor is sought among the dopings of 10¹⁷ to 10²¹ per cm³ that give the coefficient the carriers' own sign, and leave the Fermi level within 0.5 eV of the gap. At 300, 600 and 900 K it is still rising at one of those limits."]}, "run_times": {"this_property": ["r²SCAN+SOC single point with band energies, 2 runs (10 atoms, 4×4×4 k-mesh): 16 s (bands at 4 k-points) and 26 s (bands at 20 k-points) on 4 vCPUs (AMD EPYC).", "r²SCAN+SOC single point with band energies (10 atoms, 4×4×4 k-mesh, bands at 72 k-points): 20 s on 16 vCPUs (AMD EPYC).", "Gaussian-process model of a hybrid's correction to the bands, 3 runs: 1 to 3 s each on 4 vCPUs (AMD EPYC), summing to 6 s.", "HSE06+SOC single point with band energies, 2 runs (10 atoms, 3×3×3 k-mesh, light settings): 63 s (bands at 20 k-points) and 96 s (bands at 28 k-points) on 16 vCPUs (AMD EPYC).", "BoltzTraP2, band interpolation and Boltzmann transport (10 atoms, 26 bands, 68 irreducible k-points): 11 s on 4 vCPUs (AMD EPYC).", "BoltzTraP2, band interpolation and search for valleys (10 atoms, 26 bands, 68 irreducible k-points): 4 s on 4 vCPUs (AMD EPYC).", "Together these used 52 vCPU-minutes."]}}